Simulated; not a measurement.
{"formula": "Sr2NiSi3", "space_group": "Fmmm", "property": "Bader charges", "method": {"name": "r²SCAN, with Bader's analysis of the density", "program": "our DFT code", "known_error": "In our tests on over 100 crystals, our DFT code's and VASP's mean charges of an element differed by 0.01 e in the median, and by about 0.3 e at most, in perchlorates, where our DFT code's match a calculation with all the electrons."}, "notes": ["A Bader charge is not an oxidation state: in a salt it's usually smaller, and in an alloy it also counts how the atoms share the space.", "Our own script averages the atoms' charges, and gives any maximum of the density on a bond between two like atoms of a non-metal or metalloid to those atoms.", "Electrons between the atoms, as in an electride, count as an atom's unless the density has a maximum there."], "values": {"mean_charges_e": {"Sr": 1.37, "Ni": -0.75, "Si": -0.67}, "mean_basin_volumes_Å3": {"Sr": 19.2, "Ni": 20.4, "Si": 24.8}}, "structure": {"cell": {"a": 8.104, "b": 9.363, "c": 14.048}, "sites": [["Sr", "8f", 0.25, 0.25, 0.25], ["Sr", "8h", 0, 0.2485, 0], ["Ni", "8i", 0, 0, 0.3331], ["Si", "8i", 0, 0, 0.1721], ["Si", "16n", 0.2411, 0, 0.4139]], "relaxed_in": "r²SCAN", "starting_structure": "a calculated one from the Alexandria database"}, "ground_state": {"method": "r²SCAN", "program": "our DFT code", "energy_above_hull_meV_per_atom": 5, "magnetic_order": "none"}, "run_times": {"this_property": ["Our DFT code, r²SCAN single point with Bader charges (12 atoms, 360 k-points): 12 s on 16 vCPUs (AMD EPYC)."]}}